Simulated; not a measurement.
{"formula": "C14H16CoO9", "space_group": "P-1", "property": "band gap", "method": {"name": "HSE06, without phonons or spin–orbit coupling", "program": "dft", "known_error": "In our tests on 44 magnetic insulators of 3d metals, HSE06 missed the measured gap, mostly an edge of absorption, by 0.7 eV on average, and was usually too wide."}, "notes": ["Whether the gap is direct is judged in the zone of the magnetic cell, which is twice as large as the crystal's primitive cell and folds its bands.", "Excitations within a partly filled d shell can absorb light far below this gap.", "The remaining notes are on the crystal's structure and ground state.", "r²SCAN+rVV10 can choose the wrong magnetic order, or give one to a crystal that really has none."], "structure": {"cell": {"a": 4.647, "b": 5.56, "c": 26.436, "alpha": 89.32, "beta": 90.49, "gamma": 85.87}, "sites": [["Co", "1a", 0, 0, 0], ["Co", "1f", 0.5, 0, 0.5], ["H", "2i", 0.049, 0.5333, 0.6384], ["H", "2i", 0.0461, 0.2955, 0.5056], ["H", "2i", 0.0502, 0.8673, 0.875], ["H", "2i", 0.0641, 0.4157, 0.2764], ["H", "2i", 0.0588, 0.1761, 0.8064], ["H", "2i", 0.0689, 0.9391, 0.4331], ["H", "2i", 0.1808, 0.5402, 0.9644], ["H", "2i", 0.2782, 0.379, 0.4652], ["H", "2i", 0.2006, 0.6351, 0.0967], ["H", "2i", 0.2497, 0.5464, 0.1952], ["H", "2i", 0.3088, 0.6801, 0.6747], ["H", "2i", 0.2722, 0.3231, 0.7279], ["H", "2i", 0.3148, 0.7213, 0.4288], ["H", "2i", 0.385, 0.737, 0.3426], ["H", "2i", 0.3765, 0.8104, 0.1419], ["H", "2i", 0.4114, 0.7311, 0.9686], ["C", "2i", 0.1656, 0.6976, 0.6416], ["C", "2i", 0.2051, 0.0818, 0.3138], ["C", "2i", 0.2024, 0.8484, 0.8442], ["C", "2i", 0.2075, 0.2538, 0.2759], ["C", "2i", 0.2079, 0.0168, 0.8062], ["C", "2i", 0.3486, 0.721, 0.5949], ["C", "2i", 0.3927, 0.8703, 0.3124], ["C", "2i", 0.4023, 0.6441, 0.8439], ["C", "2i", 0.4, 0.2208, 0.235], ["C", "2i", 0.4032, 0.3908, 0.1948], ["C", "2i", 0.4059, 0.9893, 0.766], ["C", "2i", 0.4084, 0.7007, 0.108], ["C", "2i", 0.4175, 0.1619, 0.7266], ["C", "2i", 0.485, 0.1353, 0.9329], ["O", "2i", 0.0304, 0.0966, 0.3547], ["O", "2i", 0.2339, 0.6784, 0.9837], ["O", "2i", 0.2348, 0.1849, 0.9495], ["O", "2i", 0.2495, 0.3187, 0.5001], ["O", "2i", 0.2183, 0.8375, 0.4515], ["O", "2i", 0.2695, 0.8834, 0.5628], ["O", "2i", 0.3475, 0.0439, 0.0535], ["O", "2i", 0.379, 0.492, 0.884], ["O", "2i", 0.4336, 0.4247, 0.4083]], "relaxed_in": "r²SCAN+rVV10", "starting_structure": "a measured one from the Crystallography Open Database"}, "values": {"band_gap_eV": 3.67, "gap_type": "indirect, but nearly direct", "least_direct_gap_eV": 3.69}, "ground_state": {"method": "r²SCAN+rVV10", "program": "dft", "energy_above_hull_meV_per_atom": 166, "band_gap_eV": 1.58, "magnetic_order": "antiferromagnetic", "kind_of_order_is_decided_in_this_method": false}, "notes_on_the_results": {"notes": ["The remaining notes are on the crystal's structure and ground state.", "Its volume ends 5% smaller than in the measured structure from which it began. The calculation leaves out thermal and zero-point expansion."]}, "run_times": {"this_property": ["HSE06 single point with band energies (160 atoms, 6 k-points, bands at 2 k-points, spin-polarised): 4.2 min on 32 vCPUs (AMD EPYC)."]}}